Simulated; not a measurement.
{"formula": "RbNpS3", "space_group": "Pm-3m", "property": "relaxed structure and formation energy", "method": {"name": "r²SCAN+rVV10", "program": "dft", "known_error": "On compounds of Pa to Cm in our tests, with or without rVV10, it missed over 50 measured formation enthalpies by 0.07 to 0.08 eV per atom and 147 volumes by 2.2% on average."}, "notes": ["A learned potential took the relaxation's first steps, and DFT finished it. No distortion of lower symmetry was looked for, except any that an order of spins or orbitals brings, so the crystal may be unstable against one.", "In our tests the cohesive energies of Th to Cm missed by up to 1 eV per atom.", "The formation energy is relative to bcc Rb, α-Np and orthorhombic S₈.", "A partly filled 5f shell has several states in r²SCAN, and a calculation can end in one that is up to 0.1 eV per atom above the lowest, with another gap and another ranking of the magnetic orders.", "The moments on neptunium are the spins alone, without the orbital moment, which opposes the spin and is usually as large or larger. The real moments on neptunium, and their order, may be quite different, or they may vanish.", "Neptunium has no stable isotope, so this crystal is radioactive.", "r²SCAN+rVV10 can give a metal moments that are too large, or that the real one lacks, and can choose the wrong order."], "caution": "Some of these results are doubtful; see the notes after them.", "structure": {"cell": {"a": 5.187}, "sites": [["Rb", "1a", 0, 0, 0], ["Np", "1b", 0.5, 0.5, 0.5], ["S", "3c", 0, 0.5, 0.5]], "relaxed_in": "r²SCAN+rVV10", "before_relaxation": {"source": "a calculated one from the Alexandria database", "space_group": "Pm-3m", "cell": {"a": 5.195}, "sites": [["Rb", "1a", 0, 0, 0], ["Np", "1b", 0.5, 0.5, 0.5], ["S", "3c", 0, 0.5, 0.5]]}}, "values": {"formation_energy_eV_per_atom": -1.522, "cohesive_energy_eV_per_atom": 4.52, "band_gap_eV": 0.0, "states_at_fermi_level_per_eV_per_atom": null, "unenhanced_sommerfeld_coefficient_mJ_per_K2_per_mol_of_atoms": null, "density_g_per_cm3": 4.98, "volume_Å3_per_atom": 27.91, "magnetic_order": "ferromagnetic", "kind_of_order_is_decided_in_this_method": null, "net_moment_μB_per_formula_unit": 2.0, "dimensions_of_bonding": 3, "is_polar": false, "nearest_neighbours_Å": {"Np–S": 2.59, "Rb–S": 3.67}, "neighbours": {"Rb": "12 S at 3.67 Å [RbS₁₂ cuboctahedron]", "Np": "6 S at 2.59 Å [NpS₆ octahedron]", "S": "2 Np at 2.59 Å (180° apart) and 4 Rb at 3.67 Å"}}, "notes_on_the_results": {"notes": ["Through its 6 S, Np shares corners with 6 Np (Np–S–Np 180°). That count leaves out Rb.", "No energy above the hull was calculated in this method.", "It has no gap, as the valence and conduction bands overlap, by at least 0.32 eV. r²SCAN puts the filled 5f levels of neptunium too high and the empty ones too low, which can close a gap, and then makes its magnetic order unreliable.", "The f electrons can settle in several states here, and a plain start needn't reach the lowest. So after a first relaxation and search of the magnetic orders, the DFT code searched for it, on coarse settings and with no symmetry imposed. The r²SCAN+rVV10 structure and order were then found again, starting from that search's orbitals. A lower state may still exist, as in a larger cell. Each search of the orbitals was also tried with a negligible U, of 10⁻⁶ eV, which can change where it ends. The crystal isn't compared with competing phases, since their orbitals weren't searched in that way. The ground state wasn't run with spin–orbit coupling.", "No value is given for the states at the Fermi level or the Sommerfeld coefficient, since the states vary too steeply with energy there for an average to describe them."]}, "run_times": {"relaxation_and_ground_state": ["The learned potential PET-OMat, first guess at the structure, which DFT may not use (5 atoms): 9 s on 4 vCPUs (AMD EPYC).", "r²SCAN+rVV10 single point, 32 runs: from 11 s (5 atoms, 500 k-points, light settings) to 16 min (20 atoms, 128 k-points, spin-polarised, light settings) on 4 vCPUs, summing to 64 min.", "r²SCAN+rVV10 single point, 8 runs (spin-polarised): from 12 s (10 atoms, 196 k-points, light settings) to 91 s (10 atoms, 384 k-points) on 16 vCPUs, summing to 5.4 min.", "r²SCAN+rVV10 relaxation, 7 runs (spin-polarised): from 18 s (5 atoms, 7×7×7 k-mesh, 4 steps) to 1.8 min (10 atoms, 384 k-points, 4 steps) on 16 vCPUs, summing to 6.4 min.", "r²SCAN+rVV10 relaxation (5 atoms, 250 k-points, spin-polarised, 5 steps): 98 s on 4 vCPUs (Intel Xeon).", "r²SCAN+rVV10 search for the lowest filling of the orbitals, 6 runs (spin-polarised, light settings): from 12 s to 90 s (both of those: 5 atoms, 3×3×3 k-mesh) on 4 vCPUs (Intel Xeon), summing to 4.4 min.", "r²SCAN+rVV10 single point with band energies, 4 runs (5 atoms, 686 k-points, spin-polarised): from 4.3 min (bands at 2 k-points) to 4.9 min (bands at 204 k-points) on 4 vCPUs (Intel Xeon), summing to 19 min.", "Together these used 9.1 vCPU-hours."]}}